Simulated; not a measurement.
{"material": "amorphous Nb₇₀Si₂₂Ta₈ oxide", "family": "optical oxide films and glasses", "design": {"base": "Nb", "second": "Ta", "second_percent": 8, "third": "Si", "third_percent": 22, "fourth": null, "fourth_percent": 0}, "nominal_atomic_percent": {"Nb": 20.65, "O": 70.5, "Si": 6.49, "Ta": 2.36}, "method": "One cell of this glass, which learned potentials quenched from the melt and DFT then relaxed. One cell's values scatter about the glass's. Springs kept the hot anions from pairing. So fast a quench leaves more disorder than a real glass has, and the composition may really crystallise or unmix. VASP then calculated the cells in r²SCAN+rVV10 at one k-point, without spin. A cell counts as relaxed if no force is over 0.15 eV/Å. A learned potential proposes how the ions follow a strain or a field, and directions in which it slides are pinned. That can leave one cell's modulus a fifth too high. The moduli are Voigt's averages, an upper bound. Neighbours are counted within 1.32 times the cation's usual distance to its three nearest anions, and their means are over the cations. The mean bond length averages each kind of bond's median. The formation energy is from the elements' crystals and molecules, whose runs had their own cutoff and k-meshes, with no correction. The electrons' responses are plain r²SCAN's. The spectrum is of independent electrons on a finer mesh, with the empty bands raised by HSE06's shift. Tauc's line is fitted where α is 30,000 to 200,000 per cm, and no gap is given where it ends well below the cells' lowest transitions. The index is at 633 nm, from ε∞ in a finite field, with that spectrum's dispersion.", "check_against_measurements": {"summary": "Against measurements on dense films and bulk glasses of oxides and oxynitrides, this method's mean error, and its root-mean-square error in a change, were: density 1% low and 5% (45 cases); Young's modulus 18% low and 21% (29 cases); index 1% high and 3% (34 cases); dielectric constant κ 3% low and 37% (76 cases); Tauc gap 13% low and 23% (31 cases, and 1 with no value). Over amorphous materials of all sorts, they were 1% high and 2% for 50 bond lengths, and 1% high and 13% for 53 coordination numbers. No formation energy or thermal conductivity was compared.", "properties": {"density": {"bar": "met", "least_change_taken_as_resolved": "12%"}, "Young's modulus": {"bar": "missed, with an error in a change of 21% (23% among films), against a bar of 11% and 64% for predicting no change", "least_change_taken_as_resolved": "26%"}, "refractive index": {"bar": "missed, with an error in a change of 4.1% among films, against a bar of 3.5% and 19% for predicting no change", "least_change_taken_as_resolved": "7%"}, "dielectric constant κ": {"bar": "missed, with an error in a change of 37% (45% among films), against a bar of 15% and 90% for predicting no change", "least_change_taken_as_resolved": "57%"}, "Tauc gap": {"bar": "missed, with an error in a change of 23%, against a bar of 9% and 39% for predicting no change", "least_change_taken_as_resolved": "26%"}, "mean bond length": {"bar": "missed, with an error in a change of 2.7% among films, against a bar of 2% and 22% for predicting no change", "least_change_taken_as_resolved": "4%"}, "mean coordination number": {"bar": "missed, with an error in a change of 13% (15% among films), against a bar of 10% and 69% for predicting no change", "least_change_taken_as_resolved": "17%"}}}, "atoms_in_the_cell": {"Nb": 21, "O": 72, "Si": 6, "Ta": 3}, "density_g_per_cm3": 4.243, "youngs_modulus_gpa": 71.855, "mean_coordination": 5.1, "mean_bond_length_angstrom": 1.904, "formation_energy_ev_per_atom": -2.873, "bulk_modulus_gpa": 49.407, "shear_modulus_gpa": 28.568, "failures": [], "structure_from_the_learned_potential": {"cubic_cell_side_angstrom": 11.442, "positions_angstrom": {"Nb": [[7.909, 4.949, 10.682], [2.269, 11.072, 3.933], [5.592, 0.874, 7.055], [0.747, 9.852, 8.958], [9.122, 1.608, 7.841], [6.635, 10.533, 4.043], [10.863, 4.243, 2.86], [4.484, 1.58, 1.828], [9.173, 9.102, 1.844], [0.556, 6.075, 9.044], [0.429, 3.69, 6.423], [1.407, 0.555, 0.391], [9.914, 10.018, 5.703], [7.696, 7.797, 6.475], [10.407, 0.747, 2.57], [4.229, 8.976, 6.911], [3.005, 4.926, 2.867], [4.108, 3.627, 6.196], [6.74, 4.385, 7.716], [2.243, 0.177, 6.959], [11.005, 2.934, 10.835]], "O": [[9.5, 11.331, 6.909], [9.955, 1.757, 9.461], [7.795, 8.563, 8.32], [3.61, 1.084, 7.729], [1.656, 9.388, 3.627], [4.617, 6.065, 10.264], [7.949, 9.554, 5.196], [9.576, 8.288, 6.442], [9.399, 4.073, 10.186], [10.306, 8.587, 3.317], [0.897, 8.174, 1.338], [1.086, 0.435, 2.413], [3.319, 10.559, 5.613], [2.356, 10.284, 0.623], [1.466, 4.079, 2.452], [5.21, 10.525, 7.572], [5.81, 8.211, 6.214], [4.453, 2.016, 5.504], [11.142, 6.101, 2.643], [10.48, 6.975, 9.72], [8.865, 9.057, 11.319], [7.353, 6.113, 7.581], [6.269, 4.351, 5.714], [3.991, 3.042, 2.676], [3.361, 7.853, 0.392], [0.321, 4.371, 4.801], [0.606, 10.971, 10.465], [3.68, 4.68, 4.721], [6.325, 5.904, 3.116], [10.899, 2.35, 3.375], [5.278, 9.512, 3.923], [11.034, 1.443, 0.699], [2.529, 9.924, 7.99], [2.265, 3.372, 6.794], [1.429, 8.523, 10.239], [1.209, 2.126, 10.512], [10.346, 9.524, 8.899], [7.077, 3.136, 3.374], [8.304, 3.352, 7.484], [10.517, 3.862, 1.065], [10.352, 10.538, 1.505], [7.305, 0.993, 8.011], [5.816, 7.16, 0.857], [10.609, 2.359, 6.72], [0.51, 7.264, 5.099], [0.734, 7.825, 7.819], [10.061, 11.194, 4.167], [6.598, 4.175, 9.623], [6.474, 0.385, 5.509], [6.179, 2.209, 1.041], [7.449, 5.014, 1.054], [0.716, 0.19, 8.036], [3.722, 0.177, 2.931], [2.436, 5.96, 8.847], [3.21, 1.344, 0.493], [2.322, 6.604, 3.16], [0.389, 9.676, 6.089], [3.912, 5.384, 1.246], [1.514, 0.826, 5.239], [7.985, 6.695, 10.253], [9.195, 4.547, 3.76], [7.777, 10.046, 2.503], [7.959, 6.46, 5.178], [8.659, 1.408, 2.063], [2.735, 8.084, 6.103], [5.483, 2.828, 7.581], [4.282, 7.791, 8.373], [0.466, 4.627, 10.223], [6.206, 0.709, 2.89], [8.258, 7.348, 1.913], [11.371, 5.123, 7.545], [4.662, 5.185, 7.696]], "Si": [[6.965, 6.451, 1.718], [7.17, 1.929, 2.319], [4.38, 6.628, 0.32], [1.112, 8.162, 6.276], [4.022, 6.236, 8.77], [2.009, 8.731, 0.315]], "Ta": [[7.378, 4.842, 4.246], [0.605, 7.66, 3.195], [9.078, 8.286, 9.66]]}}, "structure_relaxed_by_dft": {"cubic_cell_side_angstrom": 11.429, "positions_angstrom": {"Nb": [[7.932, 4.937, 10.687], [2.304, 11.038, 3.913], [5.575, 0.878, 7.039], [0.736, 9.817, 8.918], [9.118, 1.589, 7.84], [6.642, 10.525, 4.029], [10.833, 4.246, 2.87], [4.481, 1.562, 1.783], [9.193, 9.084, 1.854], [0.56, 6.093, 9.095], [0.413, 3.721, 6.431], [1.407, 0.529, 0.377], [9.906, 10.002, 5.671], [7.71, 7.782, 6.464], [10.422, 0.759, 2.564], [4.243, 8.967, 6.89], [3.004, 4.905, 2.872], [4.105, 3.629, 6.202], [6.753, 4.37, 7.716], [2.209, 0.193, 6.93], [10.994, 2.951, 10.826]], "O": [[9.501, 11.31, 6.889], [9.925, 1.731, 9.466], [7.759, 8.562, 8.305], [3.592, 1.095, 7.697], [1.658, 9.356, 3.619], [4.602, 6.054, 10.255], [7.968, 9.543, 5.186], [9.581, 8.259, 6.441], [9.429, 4.096, 10.115], [10.296, 8.601, 3.371], [0.828, 8.163, 1.334], [1.086, 0.415, 2.398], [3.323, 10.546, 5.597], [2.348, 10.244, 0.636], [1.445, 4.098, 2.445], [5.191, 10.523, 7.578], [5.822, 8.233, 6.175], [4.468, 2.013, 5.493], [11.101, 6.102, 2.642], [10.44, 6.991, 9.711], [8.843, 9.065, 11.318], [7.373, 6.104, 7.556], [6.249, 4.353, 5.718], [3.954, 3.007, 2.651], [3.31, 7.797, 0.416], [0.297, 4.403, 4.805], [0.616, 10.949, 10.435], [3.685, 4.672, 4.71], [6.29, 5.909, 3.118], [10.932, 2.349, 3.378], [5.268, 9.519, 3.909], [11.033, 1.448, 0.693], [2.514, 9.92, 7.956], [2.248, 3.366, 6.755], [1.401, 8.485, 10.224], [1.188, 2.137, 10.469], [10.313, 9.522, 8.885], [7.021, 3.136, 3.365], [8.301, 3.341, 7.446], [10.46, 3.856, 1.071], [10.356, 10.53, 1.5], [7.298, 1.0, 8.011], [5.813, 7.154, 0.851], [10.61, 2.367, 6.732], [0.514, 7.239, 5.115], [0.727, 7.838, 7.825], [10.067, 11.197, 4.164], [6.609, 4.186, 9.625], [6.479, 0.377, 5.504], [6.182, 2.207, 1.013], [7.454, 4.999, 1.075], [0.697, 0.187, 8.013], [3.744, 0.157, 2.898], [2.428, 5.965, 8.815], [3.198, 1.318, 0.452], [2.305, 6.591, 3.148], [0.41, 9.673, 6.094], [3.932, 5.359, 1.267], [1.523, 0.819, 5.194], [7.965, 6.686, 10.26], [9.167, 4.515, 3.767], [7.799, 10.032, 2.509], [7.939, 6.461, 5.145], [8.659, 1.423, 2.086], [2.745, 8.062, 6.099], [5.477, 2.825, 7.583], [4.301, 7.782, 8.349], [0.489, 4.68, 10.3], [6.205, 0.702, 2.873], [8.257, 7.34, 1.924], [11.361, 5.119, 7.606], [4.66, 5.173, 7.689]], "Si": [[6.959, 6.441, 1.722], [7.158, 1.935, 2.307], [4.373, 6.607, 0.33], [1.122, 8.154, 6.279], [4.019, 6.23, 8.758], [1.971, 8.699, 0.323]], "Ta": [[7.345, 4.834, 4.242], [0.613, 7.643, 3.21], [9.037, 8.29, 9.659]]}}, "run_times": ["melt and quench on the learned potential PET-MAD-S 1.6 (with VASP's single points, to correct its pressure), 6 runs (98 to 102 atoms): 3,848 to 7,537 s each on 4 vCPUs (AMD EPYC, Intel Xeon).", "r²SCAN+rVV10 relaxation in VASP, 6 runs (98 to 102 atoms): 366 to 1,666 s each on 16 vCPUs (AMD EPYC, Intel Xeon).", "r²SCAN response to a field in VASP, 4 runs (98 to 102 atoms): 2,218 to 6,834 s each on 16 vCPUs (AMD EPYC, Intel Xeon).", "r²SCAN+rVV10 force constants in VASP, 4 runs (98 to 102 atoms): 722 to 1,459 s each on 16 vCPUs (AMD EPYC).", "r²SCAN+rVV10 elastic constants in VASP, 6 runs (98 to 102 atoms): 1,107 to 2,062 s each on 16 vCPUs (AMD EPYC, Intel Xeon).", "HSE06 levels in VASP, 4 runs (98 to 102 atoms): 251 to 360 s each on 16 vCPUs (AMD EPYC).", "r²SCAN optical spectrum in VASP, 4 runs (98 to 102 atoms): 623 to 1,226 s each on 16 vCPUs (AMD EPYC)."]}